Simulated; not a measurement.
{"formula": "BaGeTeO6", "space_group": "P-6c2", "property": "point defect", "of": {"defect": "F on O's site"}, "method": {"name": "HSE06 supercell at one k-point, with the atoms held where r²SCAN left them after a search in PBEsol, and corrected for its size", "program": "VASP 6.6.1, with our DFT code for the band gap and the permittivities, and pydefect 0.10.1 for the correction", "known_error": "Twenty donors' levels were 0.13 eV from measured ones on average, but the eight deeper than 0.1 eV were 0.3 off and the worst 1.2."}, "notes": ["Charges from +1 to −1 were calculated, in a supercell of 72 atoms whose images lie 10.2 Å apart. There, at one mean-value k-point, away from Γ, VASP relaxed eleven defect structures with PBEsol, and then, with r²SCAN, the best at each charge that the defect held. A relaxation stops, often at its first step in the second functional, once it is predicted to gain under 4 meV more in the first or 8 meV in the second, and that gain is counted. One that runs out of steps may have up to 50 meV left. The size correction (after Kumagai and Oba) uses a static permittivity of 7.7 to 9.7 by axis.", "VASP then ran HSE06 on three of the defect's structures and on the perfect cell, with the atoms held. Those are the states that were stable in r²SCAN or might become so, and the hybrid hasn't tested any other charge. The valence-band top is the perfect cell's highest level, moved by r²SCAN's step from its k-point to the true top, and the gap of 4.9 eV is HSE06's by our DFT code. These values leave out spin–orbit coupling, which hardly changes the ground state's gap.", "Only the nearest neighbours are listed, so longer bonds may be left out.", "The remaining notes are on the crystal's structure and ground state.", "The gap in r²SCAN is typically 20 to 30% too narrow, by our tests."], "caution": "Some of these results are doubtful; see the notes after them.", "values": {"host_band_gap_eV": 4.95, "stable_charges": [1, 0, -1], "transition_levels": [{"charges": "+1/0", "above_valence_band_eV": 3.68, "below_conduction_band_eV": 1.27}, {"charges": "0/-1", "above_valence_band_eV": 3.7, "below_conduction_band_eV": 1.25}]}, "structure": {"cell": {"a": 5.109, "c": 11.669}, "sites": [["Ba", "2b", 0, 0, 0.25], ["Ge", "2c", "1/3", "2/3", 0], ["Te", "2e", "2/3", "1/3", 0], ["O", "12l", 0.0039, 0.3885, 0.093]], "relaxed_in": "r²SCAN", "starting_structure": "a calculated one from the Open Quantum Materials Database"}, "ground_state": {"method": "r²SCAN", "program": "our DFT code", "energy_above_hull_meV_per_atom": 0, "magnetic_order": "none"}, "notes_on_the_results": {"notes": ["As the Fermi level rises through the gap, the defect's charge goes from +1 to 0, then −1. (+1/0) lies 3.68 eV above the valence-band top and 1.27 eV below the conduction-band bottom. (0/−1) lies 3.70 eV above the valence-band top and 1.25 eV below the conduction-band bottom.", "Counting from the valence-band top, the study from r²SCAN's energies, in the same gap, has (+1/0) at 3.69 eV; (0/−1) at 3.73 eV.", "At a charge of +1, it has 1 Te at 2.08 Å, 1 Ge at 2.17 Å, 1 O at 2.44 Å and 1 Ba at 2.72 Å, where O had 1 Ge at 1.91 Å, 1 Te at 1.93 Å, 1 O at 2.46 Å and 1 Ba at 2.69 Å. At a charge of 0, with one unpaired electron and 89% of the atoms' spin on one Te and four O, it has 1 Ge at 1.96 Å, 1 Te at 2.45 Å and 1 Ba at 2.62 Å, where O had 1 Ge at 1.91 Å, 1 Te at 1.93 Å and 1 Ba at 2.69 Å, and lies 0.4 Å off the site. At a charge of −1, it has 1 Ge at 1.93 Å and 1 Ba at 2.56 Å, where O had 1 Ge at 1.91 Å, 1 Te at 1.93 Å and 1 Ba at 2.69 Å (of which 1 Te is now 2.64 Å away), and lies 0.8 Å off the site.", "The charge 0 is stable by only 0.01 eV, which is within this method's error, so it may not be stable at all. HSE06 often makes so wide a gap too narrow, by a few tenths of an eV or, in the widest, by over 2 eV, so levels may lie further from one edge or both than is given, and one just inside the true gap may be missed."]}, "run_times": {"this_property": ["Our DFT code, r²SCAN single point (18 atoms, 50 k-points): 15 s on 4 vCPUs (AMD EPYC).", "Our DFT code, HSE06 single point with band energies (18 atoms, 32 k-points, bands at 1 k-point): 45 s on 16 vCPUs (AMD EPYC).", "Our DFT code, r²SCAN single point with band energies (18 atoms, 108 k-points, bands at 4 k-points): 20 s on 4 vCPUs (AMD EPYC).", "Our DFT code, r²SCAN DFPT Γ-point phonons, permittivity and Born charges with their ground state (18 atoms, 50 k-points, further k-points of its own for the field's response): 74 s on 16 vCPUs (Intel Xeon).", "pydefect, finite-size charge corrections, 12 runs: 1 to 3 s each on 4 vCPUs, summing to 24 s.", "Its runs, timed or not, include those on the perfect crystal, and the semilocal search for the defect's structures."]}}